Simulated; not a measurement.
{"formula": "AgSn2(PO4)3", "space_group": "R-3c", "property": "surface energy and band edges", "of": {"face": "(1 1 -2 6)", "terminations": ["O (out of 3 O), with O at 0.18 Å, O (out of P2O) at 0.27 Å, O at 0.41 Å, Sn2O at 0.58 Å, PO at 0.69 Å, half a plane of Ag2O2 at 0.92 Å, 2 P (out of P2O) at 1.50 Å, 2 O (out of 3 O) at 1.82 Å and 2 O at 2.03 Å beneath it as cut", "O (out of 3 O), with O at 0.18 Å, O (out of P2O) at 0.27 Å, O at 0.41 Å, Sn2O at 0.58 Å, PO at 0.69 Å, half a plane of Ag2O2 at 0.92 Å, 2 P (out of P2O) at 1.50 Å, 2 O (out of 3 O) at 1.82 Å and 2 O at 2.03 Å beneath it as cut"]}, "method": {"name": "r²SCAN on a slab", "program": "dft"}, "notes": ["The cut isn't flat, but goes round some atoms.", "The cut breaks 7.0 Sn–O (2.04 Å) and 5.8 Ag–O (2.54 Å) bonds per nm², for the two new faces together.", "The slab's two sides end in the same planes, but their atoms may lie differently, so its energy and stress are their means, and any pair of numbers has one for each.", "The slab is bare and stoichiometric. A learned potential (PET-OMat) chose its cut and starting positions, from which r²SCAN relaxed it, with its middle held.", "The values leave out spin–orbit coupling.", "The remaining notes are on the crystal's structure and ground state.", "r²SCAN puts Cu's and Ag's filled d levels too high, so such a compound's gap is typically 0.8 to 1.5 eV too narrow, and can close."], "caution": "Some of these results are doubtful; see the notes after them.", "structure": {"cell": {"a": 8.658, "c": 22.618}, "sites": [["Ag", "6b", 0, 0, 0], ["Sn", "12c", 0, 0, 0.147], ["P", "18e", 0.2915, 0, 0.25], ["O", "36f", 0.0232, 0.1899, 0.9114], ["O", "36f", 0.0275, 0.2089, 0.1942]], "relaxed_in": "r²SCAN", "starting_structure": "a calculated one from the Materials Cloud three-dimensional crystals database, as copied in the data set Massive Atomic Diversity", "slab": {"atoms": 144, "thickness_A": 11.4, "surface_cell": {"a": 12.52, "b": 15.0, "gamma": 113.5}}}, "values": {"mean_surface_energy_J_per_m2": null, "ionisation_energy_eV": null, "electron_affinity_eV": null}, "ground_state": {"method": "r²SCAN", "program": "dft", "energy_above_hull_meV_per_atom": 0, "magnetic_order": "none"}, "notes_on_the_results": {"notes": ["More than 3.5 Å below the face, neighbouring atoms move 1.0 Å against each other as the slab relaxes, so it may no longer be a piece of this crystal. So its figures are unreliable, and none is given as a value."], "on_the_method": {"known_error": "None applies, since it gives no value."}}, "run_times": {"this_property": ["The learned potential PET-OMat, first guess at the structure, which DFT may not use (36 atoms): 7 s on 4 vCPUs (AMD EPYC).", "The learned potential PET-OMat, screening and relaxations of candidate slabs, 6 runs: from 13 s (at most 128 atoms) to 15 min (at most 200 atoms, 5 faces) on 16 vCPUs (Intel Xeon), summing to 44 min.", "r²SCAN relaxation in a fixed cell, 5 runs (4 k-points, cell with vacuum): from 48 s (72 atoms, 6 steps) to 10 min (144 atoms, 13 steps) on 16 vCPUs, summing to 15 min.", "r²SCAN single point, 14 runs: from 9 s (36 atoms, 72 k-points) to 15 min (216 atoms, 20 k-points, cell with vacuum) on 16 vCPUs, summing to 39 min.", "r²SCAN single point, 4 runs (36 atoms, 36 k-points): 17 to 29 s each on 4 vCPUs (AMD EPYC), summing to 83 s.", "r²SCAN single point with band energies, 2 runs (bands at 14 k-points, cell with vacuum): 2.4 min (108 atoms, 9 k-points) and 3.0 min (180 atoms, 6 k-points) on 16 vCPUs (Intel Xeon).", "r²SCAN single point with band energies (36 atoms, 16 k-points, bands at 1 k-point): 6 s on 4 vCPUs (AMD EPYC).", "HSE06 single point (36 atoms, 16 k-points): 23 s on 16 vCPUs (AMD EPYC).", "HSE06 single point, 2 runs (cell with vacuum): 1.9 min (72 atoms, 4 k-points) and 2.1 min (108 atoms, 2 k-points) on 16 vCPUs.", "Together these used 29 vCPU-hours.", "These runs were for 4 cuts of its faces together."]}}